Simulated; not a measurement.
{"formula": "Ti2VPt", "space_group": "P4/mmm", "property": "magnetic ordering temperature, exchange couplings and magnons", "method": {"name": "r²SCAN linear response, with a classical Monte Carlo", "program": "The DFT code and UppASD 6.0.2"}, "notes": ["The spins are turned slightly, with all the electrons free to relax, and the energy is mapped on E = −Σ J e·e over pairs of unit vectors, so a positive J favours parallel spins.", "The model leaves out anisotropy, which can hold a collinear order against a small gain.", "The Curie–Weiss temperature is much rougher than an ordering temperature, and can have the wrong sign where couplings compete.", "A coupling's neighbours are the number of such pairs that an atom of its first site has, on average.", "The values leave out spin–orbit coupling.", "The remaining notes are on the crystal's structure and ground state.", "r²SCAN can give a metal moments that are too large, or that the real one lacks, and can choose the wrong order."], "caution": "Some of these results are doubtful; see the notes after them.", "structure": {"cell": {"a": 3.152, "c": 6.19}, "sites": [["Ti", "2g", 0, 0, 0.2442], ["V", "1c", 0.5, 0.5, 0], ["Pt", "1d", 0.5, 0.5, 0.5]], "relaxed_in": "r²SCAN", "starting_structure": "a calculated one from the Alexandria database"}, "values": {"neel_temperature_K": null, "mean_field_temperature_K": null, "curie_weiss_temperature_K": 18, "model_keeps_the_order": false, "magnon_bandwidth_meV": null, "mean_spins_with_what_they_induce_μB": {"V": 1.15}, "chief_couplings": [{"pair": "V–V", "distance_Å": 3.15, "neighbours": 2, "spins": "parallel", "J_meV": 19.6}, {"pair": "V–V", "distance_Å": 3.15, "neighbours": 2, "spins": "opposed", "J_meV": -11.7}, {"pair": "V–V", "distance_Å": 4.46, "neighbours": 2, "spins": "opposed", "J_meV": 9.2}, {"pair": "V–V", "distance_Å": 4.46, "neighbours": 2, "spins": "parallel", "J_meV": 2.5}, {"pair": "V–V", "distance_Å": 6.19, "neighbours": 2, "spins": "opposed", "J_meV": -2.7}, {"pair": "V–V", "distance_Å": 6.3, "neighbours": 4, "spins": "opposed", "J_meV": -7.0}, {"pair": "V–V", "distance_Å": 6.95, "neighbours": 4, "spins": "parallel", "J_meV": -0.6}, {"pair": "V–V", "distance_Å": 6.95, "neighbours": 4, "spins": "opposed", "J_meV": -0.1}, {"pair": "V–V", "distance_Å": 7.05, "neighbours": 2, "spins": "opposed", "J_meV": 2.0}, {"pair": "V–V", "distance_Å": 7.05, "neighbours": 4, "spins": "parallel", "J_meV": 0.9}, {"pair": "V–V", "distance_Å": 7.05, "neighbours": 2, "spins": "opposed", "J_meV": 0.1}]}, "ground_state": {"method": "r²SCAN", "program": "dft", "energy_above_hull_meV_per_atom": 54, "magnetic_order": "antiferromagnetic"}, "notes_on_the_results": {"notes": ["With all its spins parallel, the crystal lies 43 meV per spin above this order in r²SCAN, which is far more than in the model. So its spins don't follow the model, and none of these values can be relied on.", "In this calculation it is a metal.", "All of one atom's couplings add up to: V +81.9 meV. In such a sum each counts as positive where it favours this order. The model fades them out between 12 and 24 Å, and each sum is of the faded ones, though the chief couplings are given whole. Pairs that the crystal's symmetry relates have different couplings in this order, which no Heisenberg model on a rigid lattice would give. One cause may be that the order strains the cell, so that the pairs' lengths differ from those listed by up to 0.09 Å. The couplings are therefore averaged for all but the magnons, and then add up to: V +34.1 meV. In the model, parallel spins lie 15 meV per spin above this order, with the structure held.", "Cooled in UppASD, the model ends in another collinear order, 1.1 meV per spin below this order. That gain is 5.8% of the cooled state's energy. In that state the V–V pairs at 4.46 Å that are opposed in this order have a mean cosine of +1.00, and the V–V pairs at 6.30 Å that are opposed in this order have a mean cosine of +1.00.", "In a classical Monte Carlo (UppASD) the cooled state orders at 90 K, against 140 K in mean field. Since that state isn't the collinear order that was calculated, neither of its temperatures is given as a value. Couplings from small turns may not hold so far from the calculated order, so they suggest only that turning some spins would lower it. Moments this small change their size as they turn, which the model leaves out, so the temperatures may be wrong by a factor of two or more.", "The response is on a k-mesh of 432 points, with a smearing of 0.1 eV.", "A metal's distant couplings converge slowly. In our test on 142 metals of up to 16 atoms, by the force theorem, a k-mesh 1.5 times as fine, with the couplings faded out by 36 Å, changed the mean-field temperature by a median 1%. It changed those stiffnesses and magnon speeds that we would give as values by a median 3%, and one in ten by over 14%, and it reversed the order's stability against small turns in 9 of the metals.", "The remaining notes are on the crystal's structure and ground state.", "The crystal lies 54 meV per atom above another structure of this formula, one from OQMD in space group Ama2.", "In its magnetic order, a distortion shifts atoms by up to 0.04 Å, which is averaged out in the structure that is given."]}, "run_times": {"this_property": ["r²SCAN single point (16 atoms, 54 k-points, spin-polarised, light settings): 23 s on 4 vCPUs (Intel Xeon).", "r²SCAN single point with exchange couplings (16 atoms, 432 k-points, spin-polarised): 23 min on 16 vCPUs (Intel Xeon).", "UppASD, classical Heisenberg Monte Carlo temperature scan with the model's ground state and spin waves (4 spins and 1,892 couplings per cell, supercells of some thousands of spins): 11 min on 2 vCPUs (AMD EPYC).", "Together these used 6.6 vCPU-hours."]}}